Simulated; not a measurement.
{"formula": "NiRhIrPd", "space_group": "P4mm", "property": "magnetic ground state among collinear orders", "method": {"name": "r²SCAN", "program": "dft", "known_error": "On metals of V to Ni other than oxides and halides in our tests, it told rightly whether a magnet has a net moment or is an antiferromagnet in 82 of 96, made strong magnets' net moments 14% too large on average, and gave moments to 13 of 22 that have no magnetic order. Its competing phases and elements may have used any of our builds. Put on one zero, their energies agreed within 0.13 meV per atom in nine of ten, but about one magnetic run in fifty ended in another state."}, "notes": ["The moments are spins alone, and a site's is that within a sphere whose radius is about 0.4 of its atom's shortest bond.", "The values with spin–orbit coupling rest on a further run, with no atom moved and the spins started along c. All the others leave it out.", "Plain r²SCAN's moments in the antiferromagnetic metals that we tested were about right where the measured ones are large, but 1 to 2 μB too high where those are about 2 μB or less. Plain r²SCAN also gives moments, small or large, to many metals that have no magnetic order."], "caution": "Some of these results are doubtful; see the notes after them.", "structure": {"cell": {"a": 2.701, "c": 7.352}, "sites": [["Ni", "1a", 0, 0, 0], ["Rh", "1a", 0, 0, 0.4823], ["Ir", "1b", 0.5, 0.5, 0.2307], ["Pd", "1b", 0.5, 0.5, 0.7556]], "relaxed_in": "r²SCAN", "starting_structure": "a calculated one from the Alexandria database"}, "values": {"magnetic_order": "antiferromagnetic", "kind_of_order_is_decided_in_this_method": false, "net_moment_μB_per_formula_unit": 0.0, "site_moments_μB": {"Ni": [0.7, -0.7], "Rh": [0.28, -0.28], "Ir": [0.16, -0.16], "Pd": [0.24, -0.24]}, "with_spin_orbit": {"sizes_of_spin_moments_μB": {"Ni": 0.65, "Rh": 0.29, "Ir": 0.14, "Pd": 0.24}}, "without_it_on_the_same_k_points": {"sizes_of_spin_moments_μB": {"Ni": 0.69, "Rh": 0.32, "Ir": 0.15, "Pd": 0.26}}, "list_of_orders": [{"order": "spins opposed in none of the Ni–Ni pairs at 2.70 Å, none of the Rh–Rh pairs at 2.70 Å, all of the Ni–Rh pairs at 3.55 Å and half at 3.81 Å (0.3 μB on only half of the Pd)", "energy_meV_per_magnetic_atom": -2.7}, {"order": "the ground state's order (spins opposed in none of the Ni–Ni pairs at 2.70 Å, none of the Rh–Rh pairs at 2.70 Å, all of the Ni–Rh pairs at 3.55 Å and none at 3.81 Å)", "energy_meV_per_magnetic_atom": -2.7}, {"order": "parallel spins (0.1 μB on Pd)", "energy_meV_per_magnetic_atom": 0}]}, "ground_state": {"method": "r²SCAN", "program": "dft", "energy_above_hull_meV_per_atom": 51}, "notes_on_the_results": {"notes": ["By their coarse meshes of k-points, the list's energies can be several meV off.", "The magnetic order is undecided, since the lowest states are too close to rank with confidence. One of them has a net moment of 0.6 μB per formula unit, and the values are for another. Spins are parallel out to 6.04 Å, and opposed in all of the Ni–Ni pairs at 7.35 Å and in none at 7.64 Å. The spins form alternating (001) layers, 7.4 Å apart.", "This is the lowest state found from 11 collinear starts. The list's distances and energies, per Ni, are from rougher runs with fewer k-points, on the structure relaxed from parallel spins. With the full k-points, and relaxed only where that promised a gain, this state lies 3.3 meV per Ni below parallel spins. Relaxing this order promised next to no gain, so its structure is the one to which the parallel start relaxed. The order that is lowest in the list ends 1.2 meV per Ni above this one. The list leaves out further states, from +15.6 up."]}}